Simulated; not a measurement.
{"fragment": "Al(acac)I2", "formula": "AlC5H7O2I2", "abbreviations": {"acac": "acetylacetonate, C5H7O2"}, "face": "η₂-CuAl(001)", "about": "Part of a network of reactions for the thermal atomic layer deposition of CuAl on itself. The slab was cut from the crystal at rev-vdW-DF2's lattice (a = 12.064, b = 4.085, c = 6.914 Å), and is 11.3 Å thick, with its lowest 70% of atoms held and Al and Cu outermost. That cell is monoclinic, with β = 124.9°. In rev-vdW-DF2 it had the lowest surface energy of 43 endings of 6 low-index faces that aren't polar, each in its smallest cell, at chemical potentials midway between those of the film's equilibria with its two neighbouring solids. In rev-vdW-DF2's tests of this slab with Cl, CO and an adatom, a finer k-mesh than the energies' moved an energy of adsorption by up to 0.02 eV (1.6%), a wider cell (where the site was the same) by 0.01 eV (1.1%), and more held layers by 0.05 eV (3.6%), where the percentages are of those energies' mean size. The film is taken to be this form of the crystal, though it may grow in another, or be amorphous.", "method": "Plane-wave PAW DFT. rev-vdW-DF2 made the structures and vibrations, from starts that learned potentials proposed, and r²SCAN+rVV10, optB88-vdW and RPBE are single points on those structures. optB88-vdW is close kin to rev-vdW-DF2, so their agreement shows little, and RPBE has no dispersion, so it binds large fragments too weakly. A star marks what is adsorbed. Each fragment is alone in its cell on a clean face, where a film that grows is crowded and rough. Energies are electronic, with no zero-point energy unless they say so. The slab is Al72Cu66, with its lowest 96 atoms held, in a cell of 1.48 nm² by 30 Å, with a dipole correction. Its k-mesh is 2×2 shifted for structures and 3×3 shifted for energies, which are extrapolated from a Gaussian smearing of 0.2 eV. Each energy had a search for lower electronic states. rev-vdW-DF2's also tested for a magnet, and the other methods have spin only where it found one. Free molecules and solids were relaxed in rev-vdW-DF2 too, in cells and meshes of their own, and each method has one cutoff for them and the slab. Atoms count as bonded within 1.22 times the sum of their covalent radii plus 0.1 Å, and hollows of different stacking aren't told apart. Wavenumbers are with the slab held still, so by the reduced mass the stretch of a bond to one of its atoms is too low, by up to about half where that atom is much the lighter.", "search": "The learned potential PET-MAD relaxed 112 starts, which were made by docking it at random sites. It then tried 96 changes to the lowest. Another learned potential relaxed 144 more starts. DFT relaxed 4 of the proposed structures.", "known_errors": ["Against 9 binding energies of H, O and small molecules on Ru, Rh and Ir, derived from measurements, the mean absolute error was 0.33 eV (29% of the mean size) in rev-vdW-DF2, 0.49 (43%) in r²SCAN+rVV10, 0.33 (29%) in optB88-vdW and 0.29 (25%) in RPBE. In rev-vdW-DF2, all of them were too strong. RPBE's error is mostly that of NH₃ and two alkanes, which it binds too weakly or not at all. In rev-vdW-DF2, 7 differences between them of over 0.2 eV (0.61 on average) were 25% off, and 100% had the right sign. So rev-vdW-DF2 missed our pass mark (0.2 eV and 25%, with differences under 50% off and 85% right in sign). Trends between faces are barely tested. No measured case had a halogen, a precursor or a large ligand, or was on Mo or a compound.", "In all 26 whole reactions that were checked against tabulated enthalpies (of metal halides, carbonyls and RuO₄), all four methods put the way from the gaseous precursor to the film too far uphill, by a mean 1.6 to 1.9 eV a molecule (47% to 57% of the mean size). Their spread doesn't show this error, and how it's shared among the steps is unknown.", "A random 75 early fragments were searched again, about three times as hard and from another seed. In rev-vdW-DF2 that found a state over 0.1 eV lower (3% of a mean formation energy) in 6 of them, by at most 0.8 eV. The larger ones among them had had about 50 to 65 starts on PET-MAD, where later ones have 112."], "first_starts_that_became_something_else_on_PET-MAD": {"Al(acac)I* + I*": 65, "Al(acac)* + 2 I*": 1, "AlO(CH3CCHC(CH3)O)* + 2 I*": 1, "Al(cyclo[C(CH3)(O)C(CH3)(O)CH])I* + I*": 1}, "adsorption_energy_eV": {"reaction": "Al(acac)I2(g) → Al(acac)I2*", "rev-vdW-DF2": -2.37, "r²SCAN+rVV10": -2.51, "optB88-vdW": -2.6, "RPBE": -0.4, "range": "2.20 eV, 112% of their mean size (0.23 eV without RPBE)", "signs": "agree"}, "formation_energy_eV": {"reaction": "Al(solid) + 5 CH4(g) + 2 H2O(g) + 2 HI(g) → Al(acac)I2* + 9.5 H2(g)", "rev-vdW-DF2": -0.96, "r²SCAN+rVV10": -0.65, "optB88-vdW": -1.58, "RPBE": 2.12, "range": "3.70 eV, 279% of their mean size (0.93 eV without RPBE)", "signs": "differ, but only by RPBE's"}, "desorption": {"about": "Whole, by detailed balance with an ideal gas, assuming that every collision sticks with no barrier, on 15 sites a nm². It may react sooner. The adsorbate's atoms vibrate harmonically on a rigid slab, with imaginary modes and those under 50 cm⁻¹ raised to that, which understates the entropy of what is loosely bound.", "°C": [200, 300, 400], "rev-vdW-DF2_zero_point_change_on_adsorbing_eV": -0.03, "free_energy_of_adsorption_at_10_Pa_eV": {"rev-vdW-DF2": [-0.8, -0.47, -0.14], "r²SCAN+rVV10": [-0.94, -0.61, -0.29], "optB88-vdW": [-1.02, -0.69, -0.37]}, "log10_rate_constant_per_s": {"rev-vdW-DF2": [-4.9, -0.5, 2.5], "r²SCAN+rVV10": [-6.4, -1.8, 1.4], "optB88-vdW": [-7.3, -2.5, 0.8], "range": [2.4, 2.0, 1.7]}, "unbound_at_this_structure_or_too_weakly_bound_for_a_rate_in": ["RPBE"]}, "in_rev-vdW-DF2": {"bonded": "O to 1 Al (×2); C to 1 Al; I to 1 Al", "bonds_to_the_slab_Å": {"O7–Al(s)": [1.95], "C10–Al(s)": [2.14], "O15–Al(s)": [1.9], "I16–Al(s)": [2.88]}, "own_bonds_Å": {"C2–C6": 1.49, "Al1–O7": 1.82, "C6–O7": 1.44, "C6–C8": 1.36, "C8–C10": 1.48, "C10–C11": 1.52, "Al1–O15": 1.82, "C10–O15": 1.52, "Al1–I16": 2.6, "Al1–I17": 2.51}, "bader_charge_e": -1.69, "bader_charges_e": {"Al1": 2.32, "C2": 0.04, "C6": 0.32, "O7": -1.43, "C8": -0.08, "C10": -0.14, "C11": 0.03, "O15": -1.43, "I16": -0.73, "I17": -0.71}, "work_function_eV": {"clean": 4.1, "with_it": 4.12}, "largest_move_of_a_slab_atom_Å": 0.39, "wavenumbers_cm-1": "22 28 37 65 77 97 100 113 131 162 187 206 229 249 256 263 325 337 363 386 400 460 542 591 633 671 722 806 832 908 988 1004 1011 1050 1127 1173 1265 1350 1360 1404 1413 1425 1439 1587 2912 2916 2962 2976 2994 3026 3057", "poses_and_their_eV_above_it_on_the_structures_mesh": [["O to 1 Al (×2); C to 1 Al; I to 1 Al", 0.0], ["C to 1 Al; O to 1 Al (×2); I to 1 Al", 0.01], ["O to 1 Al (×2); C to 1 Al; I to 1 Cu", 0.14]], "structure_Å": "Al1 0.00 0.00 2.90; C2 3.52 1.05 3.22; H3 3.10 1.42 4.17; H4 3.77 1.94 2.61; H5 4.44 0.50 3.43; C6 2.52 0.19 2.53; O7 1.36 0.90 2.09; C8 2.48 -1.17 2.59; H9 3.35 -1.64 3.06; C10 1.51 -2.13 2.03; C11 1.31 -3.38 2.87; H12 2.27 -3.90 3.00; H13 0.89 -3.16 3.86; H14 0.62 -4.07 2.35; O15 0.15 -1.48 1.85; I16 -1.86 1.81 2.82; I17 0.16 -0.49 5.36; Al(s) 1.45 1.30 0.18; Al(s) 2.53 -2.54 0.20; Al(s) -0.68 -1.63 0.14; Al(s) -2.15 2.22 -0.01"}, "doubts": ["Some of these results are doubtful; see the notes after them."], "notes_on_the_results": {"doubts": ["In DFT 1 of its 4 starts didn't stay whole, and the lowest of those became Al(acac)I* + I*, so this minimum may be a high and short-lived one, whose energy is no guide to how strongly the face binds it."]}, "run_times": ["a search for a fragment's poses with the learned potential PET-MAD (155 atoms): 1,586 s on 16 vCPUs (Intel Xeon).", "relaxations with a learned potential, and not DFT (155 atoms): 34 s on one shared H100.", "rev-vdW-DF2 relaxation of a slab, 5 runs (138 to 155 atoms): 83 to 1,071 s each on 16 vCPUs (AMD EPYC, Intel Xeon).", "rev-vdW-DF2 single point on a slab, with a search for lower electronic states, 2 runs (138 atoms): 58 to 892 s each on 16 vCPUs (AMD EPYC, Intel Xeon).", "r²SCAN+rVV10 single point on a slab, with a search for lower electronic states, 2 runs (138 to 155 atoms): 311 to 493 s each on 16 vCPUs (AMD EPYC).", "optB88-vdW single point on a slab, with a search for lower electronic states, 2 runs (138 to 155 atoms): 111 to 238 s each on 16 vCPUs (Intel Xeon).", "RPBE single point on a slab, with a search for lower electronic states, 2 runs (138 to 155 atoms): 166 to 172 s each on 16 vCPUs (Intel Xeon).", "a run of the DFT code that needed more memory (155 atoms): 633 s on 16 vCPUs (AMD EPYC).", "rev-vdW-DF2 single point on a slab, with a search for lower electronic states (155 atoms): 398 s on 32 vCPUs (AMD EPYC).", "rev-vdW-DF2 force constants of an adsorbate by finite differences in the DFT code, 3 runs (155 atoms): 1,063 to 5,043 s each on 16 vCPUs (AMD EPYC, Intel Xeon)."]}